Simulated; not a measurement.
{"film": "amorphous In₂O₃", "defect": "an oxygen vacancy", "method": "Plane-wave PAW DFT in VASP 6.6.1, with the potentials In_d, Ga_d_GW, Zn, O and H, at 450 eV, in a periodic amorphous cell of about 72 metal atoms, made self-consistent at the one k-point (¼, ¼, ¼). Each run begins with a rough one in PBEsol, which in a charged cell gives a BRMIX warning, as it starts from neutral atoms. Every run is a single point at a structure that r²SCAN relaxed in our DFT code, in a cell that a learned potential had quenched. A defect's structure is a minimum from a search about one site. It needn't be the lowest there, nor its charge the stable one. The cell has one defect for about 100 O, and a uniform background cancels any charge. Its O are matched to the perfect film's by the least movement, which also names any vacant site, and a distance from the defect is from the nearest of that site and its H. The O K edge is the absorption of X-rays by one O's 1s electron, in the dipole approximation, as the mean of three polarisations. The cell is made self-consistent, without spin, with a whole 1s electron or half of one taken from that O and from the cell, in the meta-GGA r²SCAN or LAK. With that density held, the empty levels are found at four special k-points. A line's energy is its level, plus the cost in total energy of the whole hole in the same functional, plus one constant for each method, which puts crystalline ZnO's highest peak at 537.6 eV, the median of seven published spectra, which span 1.1 eV. Lines are Gaussians, 1 eV wide at half height, and there are no vibrations or excitations of a second electron. Everything is for 528 to 548 eV. The edge is where the cross-section first reaches 0.25 Mb, the mean energy is weighted by it, and a peak is a maximum that stands out by 3% of the highest. An initial-state shift is the depth of r²SCAN's 1s level with no hole, less the mean in the perfect cell. For that, the levels of the half of the atoms that lie furthest from the defect are aligned with the perfect cell's. The O is the hydroxyl's, or at a vacancy the one within 4 Å whose level the vacancy changes most, up or down. It's compared with the O at the same site of the perfect film. A film's spectrum would be the mean over all its O. In, Ga and Zn count as bonded to O within 2.65, 2.35 and 2.5 Å, and to H within 2.45, 2.2 and 2.25, and H to O within 1.3.", "film's_making": "The film is modelled by 7 cubic, periodic and stoichiometric cells of 180 atoms, with no surface and no hydrogen of their own. A learned potential cooled each from a melt, at 30 K/ps from 1,900 to 700 K, at no pressure. Most compositions were cooled more slowly, but those like this one then tend to crystallise. 5 more of this film's cells were dropped for beginning to crystallise. r²SCAN relaxed the cells to zero pressure, though a cube keeps a shear stress of about 1 GPa, and aged them: it put a vacancy (neutral, and +2) or a proton at each O, or a hydride beside each metal atom, relaxed, undid that and relaxed again, and kept any form that was over 0.04 eV lower with no O–O or metal–metal bond. A wider search can still find lower ones. A sputtered or ALD film isn't made so, and its structure may differ.", "known_errors": "At three sites in r²SCAN with a whole hole, a 3×3×3 mesh in place of the four k-points changed the cross-section by 1% on average, and moved the edge and peaks by at most 0.1 eV, though a faint peak can come or go. No larger cell was tried, and no second code has repeated a spectrum.", "lab_check": "Six measured peaks of crystalline β-Ga₂O₃, In₂O₃ and Mg(OH)₂ were compared with our nearest ones. On the scale that we had fixed beforehand, from the highest peaks of ZnO and MgO, r²SCAN's with a whole hole were 1.0 eV off on average, or 30% of the peaks' spacing, which misses our bar of 15%. That matched different peaks of MgO, so after seeing the spectra we set the scale here on ZnO alone. On it the miss is 0.5 eV (15%) with a whole hole in either functional, which is no fresh test. Half a hole does as well on the oxides, but gives no separate first peak in the hydroxide. The heights weren't checked, and we found no measured spectrum of a film like these or of a defect.", "series": "O K edges: oxygen vacancies in amorphous In₂O₃", "cell": {"name": "cell 2, site 152", "atoms_with_no_defect": "In72 O108", "side_Å": 13.55, "film's_density_g/cm³": 6.77}, "charge": "0", "metals_about_the_vacant_site_in_the_perfect_film": "In4", "atoms_within_4_Å_of_the_defect_or_described_below,_by_their_numbers_in_this_cell,_xyz_in_Å": "the vacant site: 0.00 0.00 0.00; In 55: -0.68 -0.51 -1.54; In 3: 0.68 -1.76 0.57; O 112: -2.17 -0.32 0.73; In 18: -1.31 1.03 1.97; O 82: 0.62 1.69 2.01; In 42: 1.71 2.45 0.22; O 113: 2.47 -1.40 -0.99; O 91: -2.01 1.03 -2.06; O 151: -0.77 -2.46 1.88; O 169: 0.57 -0.34 -3.18; O 111: -0.92 -2.65 -1.70; O 109: -0.23 3.30 -0.09; O 142: 2.09 1.95 -1.77; O 125: 2.34 -1.53 1.87; In 61: 3.62 -0.53 0.57; In 33: -3.66 0.20 -0.63; In 4: 2.61 -0.01 -2.66; O 115: 3.44 1.50 0.84; In 35: -2.75 -1.85 2.12; In 0: -1.93 3.11 -1.44", "about_this_form": ["In r²SCAN this form's highest filled level lies over the conduction edge or within 0.3 eV of it, so in a larger cell the band may take its electrons."], "O": "atom 112", "is": "the most changed O within 4 Å", "neighbours_(and_how_many_O_each_metal_has)": "In at 2.04 Å (4 O), In at 2.08 Å (6 O), In at 2.15 Å (5 O)", "from_the_defect_Å": 2.31, "in_the_perfect_film": "In at 2.02 Å (5 O), In at 2.03 Å (6 O), In at 2.06 Å (5 O)", "moved_from_there_Å": 0.43, "initial-state_shift_in_r²SCAN_eV": 0.49, "of_which_the_change_from_the_perfect_film_eV": 0.59, "absorption_in_the_perfect_film": {"cross-section_in_Mb_at_every_0.5_eV_from_528_eV": {"r²SCAN, whole hole": "0.00 0.00 0.00 0.00 0.01 0.04 0.12 0.26 0.50 0.79 0.92 0.86 0.70 0.59 0.51 0.45 0.49 0.55 0.58 0.60 0.63 0.63 0.68 0.74 0.75 0.70 0.61 0.53 0.49 0.49 0.47 0.39 0.34 0.34 0.39 0.41 0.36 0.29 0.26 0.28 0.31", "r²SCAN, half a hole": "0.00 0.00 0.00 0.01 0.04 0.09 0.17 0.30 0.48 0.75 0.98 0.92 0.78 0.73 0.63 0.54 0.56 0.59 0.63 0.68 0.66 0.67 0.75 0.85 0.92 0.89 0.78 0.68 0.66 0.64 0.55 0.45 0.40 0.43 0.48 0.46 0.39 0.34 0.33 0.35 0.35", "LAK, whole hole": "0.00 0.00 0.00 0.00 0.02 0.05 0.13 0.28 0.53 0.79 0.87 0.80 0.66 0.56 0.50 0.45 0.47 0.53 0.57 0.60 0.61 0.61 0.66 0.72 0.72 0.67 0.58 0.51 0.47 0.46 0.46 0.39 0.34 0.34 0.38 0.41 0.35 0.28 0.26 0.28 0.31"}, "peaks_in_eV_(and_Mb)": {"r²SCAN, whole hole": "533.0 (0.92), 539.7 (0.75), 545.4 (0.42)", "r²SCAN, half a hole": "533.1 (0.99), 540.1 (0.93), 545.1 (0.49)", "LAK, whole hole": "532.9 (0.88), 539.7 (0.73), 545.4 (0.41)"}, "edge_eV": {"r²SCAN, whole hole": 531.46, "r²SCAN, half a hole": 531.33, "LAK, whole hole": 531.41}, "mean_energy_eV": {"r²SCAN, whole hole": 538.6, "r²SCAN, half a hole": 538.77, "LAK, whole hole": 538.58}}, "absorption_with_the_defect": {"cross-section_in_Mb_at_every_0.5_eV_from_528_eV": {"r²SCAN, whole hole": "0.00 0.00 0.00 0.00 0.02 0.10 0.26 0.45 0.63 0.81 0.81 0.71 0.73 0.78 0.68 0.53 0.48 0.58 0.71 0.74 0.68 0.62 0.58 0.60 0.62 0.56 0.48 0.40 0.36 0.33 0.31 0.28 0.27 0.27 0.31 0.36 0.39 0.39 0.39 0.38 0.37", "r²SCAN, half a hole": "0.00 0.00 0.00 0.03 0.09 0.19 0.33 0.46 0.63 0.83 0.91 0.86 0.84 0.88 0.79 0.61 0.59 0.71 0.82 0.83 0.77 0.70 0.74 0.81 0.78 0.70 0.60 0.52 0.46 0.41 0.36 0.32 0.31 0.33 0.37 0.40 0.41 0.42 0.42 0.41 0.42", "LAK, whole hole": "0.00 0.00 0.00 0.00 0.03 0.13 0.30 0.47 0.66 0.80 0.75 0.64 0.69 0.75 0.65 0.51 0.47 0.57 0.69 0.71 0.66 0.59 0.55 0.58 0.59 0.53 0.45 0.38 0.34 0.32 0.30 0.28 0.27 0.28 0.31 0.36 0.38 0.38 0.39 0.38 0.37"}, "peaks_in_eV_(and_Mb)": {"r²SCAN, whole hole": "532.7 (0.84), 534.4 (0.78), 537.3 (0.74), 539.8 (0.62)", "r²SCAN, half a hole": "532.9 (0.91), 534.5 (0.88), 537.3 (0.83), 539.6 (0.81)", "LAK, whole hole": "532.6 (0.81), 534.4 (0.75), 537.3 (0.72), 539.8 (0.59)"}, "edge_eV": {"r²SCAN, whole hole": 530.98, "r²SCAN, half a hole": 530.73, "LAK, whole hole": 530.88}, "mean_energy_eV": {"r²SCAN, whole hole": 538.23, "r²SCAN, half a hole": 538.22, "LAK, whole hole": 538.21}}, "change_from_the_perfect_film_eV": {"edge": {"r²SCAN, whole hole": -0.48, "r²SCAN, half a hole": -0.6, "LAK, whole hole": -0.53}, "mean energy": {"r²SCAN, whole hole": -0.37, "r²SCAN, half a hole": -0.55, "LAK, whole hole": -0.37}}, "run_times": ["r²SCAN ground state, with core levels and field gradients, in VASP, 2 runs (179 to 180 atoms): 373 to 587 s each on 16 vCPUs (AMD EPYC).", "r²SCAN single point with a core hole, and its absorption at that density, in VASP, 2 runs (179 to 180 atoms): 2,158 to 2,292 s each on 16 vCPUs (AMD EPYC).", "r²SCAN single point with half a core hole, and its absorption at that density, in VASP, 2 runs (179 to 180 atoms): 1,885 to 2,224 s each on 16 vCPUs (AMD EPYC, Intel Xeon).", "LAK single point with a core hole, and its absorption at that density, in VASP, 2 runs (179 to 180 atoms): 1,915 to 2,650 s each on 16 vCPUs (AMD EPYC).", "LAK ground state, with core levels and field gradients, in VASP, 2 runs (179 to 180 atoms): 717 to 774 s each on 16 vCPUs (AMD EPYC, Intel Xeon)."]}